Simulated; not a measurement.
{"formula": "Y2HfNiCu2Al3", "space_group": "Amm2", "property": "relaxed structure and formation energy", "method": {"name": "r²SCAN", "program": "dft", "known_error": "On alloys and other crystals with few anions or none in our tests, it missed measured formation enthalpies by 0.05 eV per atom and volumes by 1.5% on average. Its competing phases and elements may have used any of our builds. Put on one zero, their energies agreed within 0.13 meV per atom in nine of ten, but about one magnetic run in fifty ended in another state."}, "notes": ["A learned potential took the relaxation's first steps, and DFT finished it. No distortion of lower symmetry was looked for, except any that an order of spins or orbitals brings, so the crystal may be unstable against one.", "The values with spin–orbit coupling rest on a further run, with no atom moved. All the others leave it out.", "The hull is built from a list of measured and predicted phases of these elements, in the same method. Most of those were relaxed by a learned potential and then loosely by DFT, which in a few left the potential's cell as it was.", "In our tests the cohesive energies of 22 transition metals missed by 0.4 eV per atom on average, and a compound carries its elements' errors in proportion.", "The states at the Fermi level are averaged over about 0.1 eV.", "A label such as Al1 counts that element's sites, in the structure's order.", "Our list of phases has no other structure of this formula, so none was compared."], "structure": {"cell": {"a": 3.941, "b": 11.928, "c": 6.803}, "sites": [["Y", "4d", 0, 0.2055, 0], ["Hf", "2a", 0, 0, 0.39], ["Ni", "2a", 0, 0, 0.779], ["Cu", "4e", 0.5, 0.1565, 0.2987], ["Al", "2b", 0.5, 0, 0.032], ["Al", "4e", 0.5, 0.1136, 0.6722]], "relaxed_in": "r²SCAN", "before_relaxation": {"source": "a calculated one from the Open Quantum Materials Database", "space_group": "Amm2", "cell": {"a": 3.9, "b": 12.007, "c": 6.865}, "sites": [["Y", "4d", 0, 0.2054, 0], ["Hf", "2a", 0, 0, 0.3895], ["Ni", "2a", 0, 0, 0.7806], ["Cu", "4e", 0.5, 0.1573, 0.2986], ["Al", "2b", 0.5, 0, 0.035], ["Al", "4e", 0.5, 0.1144, 0.6714]]}}, "values": {"formation_energy_eV_per_atom": -0.504, "energy_above_hull_meV_per_atom": 43, "cohesive_energy_eV_per_atom": 4.71, "band_gap_eV": 0.0, "states_at_fermi_level_per_eV_per_atom": 0.67, "unenhanced_sommerfeld_coefficient_mJ_per_K2_per_mol_of_atoms": 1.58, "density_g_per_cm3": 6.47, "volume_Å3_per_atom": 17.77, "magnetic_order": "none", "formation_energy_with_spin_orbit_eV_per_atom": -0.504, "band_gap_with_spin_orbit_eV": 0.0, "states_at_fermi_level_with_spin_orbit_per_eV_per_atom": 0.67, "dimensions_of_bonding": 3, "is_polar": true, "nearest_neighbours_Å": {"Ni–Al": 2.5, "Cu–Al": 2.59, "Hf–Ni": 2.65, "Y–Ni": 2.88}, "neighbours": {"Y": "1 Ni at 2.88 Å, 4 Cu (2 at 2.89 and 2 at 2.91 Å), 6 Al (4 at 3.15 and 2 at 3.17 Å), 2 Y at 3.56 Å and 2 Hf at 3.59 and 3.61 Å", "Hf": "1 Ni at 2.65 Å, 4 Cu at 2.78 Å, 6 Al (4 at 3.07 and 2 at 3.13 Å) and 4 Y (2 at 3.59 and 2 at 3.61 Å)", "Ni": "6 Al (4 at 2.50 and 2 at 2.62 Å), 1 Hf at 2.65 Å and 2 Y at 2.88 Å", "Cu": "3 Al (1 at 2.59, 1 at 2.60 and 1 at 2.87 Å), 2 Hf at 2.78 Å and 4 Y (2 at 2.89 and 2 at 2.91 Å)", "Al1": "2 Cu at 2.60 Å, 2 Ni at 2.62 Å, 2 Al at 2.80 Å, 2 Hf at 3.13 Å and 4 Y at 3.15 Å", "Al2": "2 Ni at 2.50 Å, 2 Cu at 2.59 and 2.87 Å, 2 Al at 2.71 and 2.80 Å, 2 Hf at 3.07 Å and 4 Y (2 at 3.15 and 2 at 3.17 Å)"}, "shortest_distances_of_other_pairs_Å": {"Cu–Cu": 3.73, "Hf–Hf": 3.94, "Ni–Ni": 3.94}, "lowest_mixture_of_other_formulas": [{"formula": "YCuAl", "space_group": "P-62m", "share_of_atoms": 0.667, "formation_energy_eV_per_atom": -0.483, "structure_is_from": "the Materials Project"}, {"formula": "HfNiAl", "space_group": "P-62m", "share_of_atoms": 0.333, "formation_energy_eV_per_atom": -0.674, "structure_is_from": "the Materials Project"}], "energy_above_that_mixture_meV_per_atom": 43}, "notes_on_the_results": {"notes": ["The formation energy is relative to hcp Y (ferromagnetic in r²SCAN, unlike the real metal; the moments lower that metal by about 40 meV per Y atom), hcp Hf, ferromagnetic fcc Ni, fcc Cu and fcc Al.", "No lower state came from starting with parallel spins."]}, "run_times": {"relaxation_and_ground_state": ["The learned potential PET-OMat, first guess at the structure, which DFT may not use (9 atoms): 9 s on 4 vCPUs (AMD EPYC).", "r²SCAN single point, 5 runs (9 atoms): from 14 s (224 k-points, light settings) to 30 s (224 k-points, spin-polarised, light settings) on 4 vCPUs (AMD EPYC), summing to 2.0 min.", "r²SCAN relaxation, 2 runs (9 atoms): 12 s (224 k-points, 6 steps) and 18 s (540 k-points, 5 steps) on 16 vCPUs (AMD EPYC).", "r²SCAN single point with band energies (9 atoms, 300 k-points, bands at 247 k-points): 16 s on 16 vCPUs (AMD EPYC).", "r²SCAN single point with density of states (9 atoms, 150 k-points, 1,200-point k-mesh for the density of states): 15 s on 16 vCPUs (AMD EPYC).", "r²SCAN+SOC single point with density of states (9 atoms, 150 k-points, 1,200-point k-mesh for the density of states): 37 s on 16 vCPUs (AMD EPYC).", "Together these used 35 vCPU-minutes."]}}